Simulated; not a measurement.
{"formula": "PaNiRh2", "space_group": "P4/mmm", "property": "Bader charges", "method": {"name": "r²SCAN, with Bader's analysis of the density", "program": "our DFT code", "known_error": "In our tests on over 100 crystals, our DFT code's and VASP's mean charges of an element differed by 0.01 e in the median, and by about 0.3 e at most, in perchlorates, where our DFT code's match a calculation with all the electrons."}, "notes": ["A Bader charge is not an oxidation state: in a salt it's usually smaller, and in an alloy it also counts how the atoms share the space.", "Our own script averages the atoms' charges, and gives any maximum of the density on a bond between two like atoms of a non-metal or metalloid to those atoms.", "Electrons between the atoms, as in an electride, count as an atom's unless the density has a maximum there.", "The values leave out spin–orbit coupling.", "The remaining notes are on the crystal's structure and ground state.", "Few compounds of Pa have been made, so a missing competing phase is likelier than usual.", "DFT can miss strong correlation in the 5f bands of protactinium, so the real states at the Fermi level may be quite different."], "caution": "The crystal's structure or ground state is in some doubt; see the notes after the results.", "values": {"mean_charges_e": {"Pa": 1.52, "Ni": -0.22, "Rh": -0.65}, "mean_basin_volumes_Å3": {"Pa": 17.3, "Ni": 12.4, "Rh": 16.4}}, "structure": {"cell": {"a": 4.013, "c": 3.879}, "sites": [["Pa", "1a", 0, 0, 0], ["Ni", "1c", 0.5, 0.5, 0], ["Rh", "2e", 0, 0.5, 0.5]], "relaxed_in": "r²SCAN", "starting_structure": "a calculated one from the Open Quantum Materials Database"}, "ground_state": {"method": "r²SCAN", "program": "our DFT code", "energy_above_hull_meV_per_atom": 0, "magnetic_order": "ferromagnetic"}, "notes_on_the_results": {"notes": ["The remaining notes are on the crystal's structure and ground state.", "DFT often gives a metal weak moments that the real one lacks, so this one's may not be real."]}, "run_times": {"this_property": ["Our DFT code, r²SCAN single point with Bader charges (4 atoms, 3,380 k-points, spin-polarised): 3.5 min on 4 vCPUs (Intel Xeon)."]}}